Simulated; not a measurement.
{"property": "formation energy and charge levels of a defect in a 2D semiconductor or insulator", "host": "monolayer WSe₂ (2H)", "formula": "WSe2", "defect": "an adatom of Co", "symbol": "Co_ad", "series": ["Adatoms on monolayer WSe₂, with what is put in changing", "Monolayers with Co as an adatom, with the host changing"], "method": "Plane-wave PAW DFT in our DFT code, on a free-standing monolayer that repeats only in its plane, with no symmetry and no vibrations. r²SCAN+rVV10 made 104 rough relaxations in a cell of 48 sites at one k-point, from different sites, remade bonds, random moves and net spins, and from the lowest neutral shapes among 120 relaxations in the learned potential PET-MAD and in another. r²SCAN+rVV10 relaxed the lowest few at each charge in the main cell of 108 sites at Γ, and HSE06, which has no dispersion here, relaxed the lowest few of those, and each charge's shape at the next. r²SCAN+rVV10 also tried HSE06's lowest. rev-vdW-DF2 relaxed only r²SCAN+rVV10's lowest, or failing that HSE06's. Each of these three functionals has its own lattice, which is held. Forces were brought under 0.025 eV/Å. The charges from −2 to +2 were tried. The screened hybrid is a single point on HSE06's structure. It is r²SCAN with a share of exact exchange that follows the sheet's calculated screening, from 6% at short range to 100% at long range. Spin–orbit coupling is only in the values that name it, which are single points with any moment along the normal. Each listed charge's lowest state in the main cell was tested by our DFT code's search for lower electronic states. A charged cell is corrected to a lone defect by our own form of the dielectric-slab correction (after Komsa and others, Phys. Rev. X 4, 031044), with r²SCAN+rVV10's static polarisabilities and the far atoms' potentials.", "lab_check_and_known_error": "This kind missed its lab check for levels, sites and ionisation energies, and passed it for the type of doping. The levels were measured by tunnelling in Mo and W dichalcogenides on substrates, while these sheets are free, and are themselves uncertain by 0.1 to 0.35 eV. With spin–orbit shifts added, HSE06's one-electron levels missed 21 measured depths by 0.30 eV on average (14% of the gap, against a mark of 10%), mostly by being shallower, and ordered 87% of clearly different pairs rightly. Its charge transition levels missed 12 by 0.29 eV (15%), the screened hybrid's by 0.27 (14%), and both ordered only 55% rightly. HSE06 had the measured type of doping in 24 of 26 cases, and the site, shape or spin in 10 of 14, some of them measured on thicker crystals, and two hosts' ionisation energies missed by 3% on average. Before doubtful measurements were set aside those were 25 of 29, 10 of 15 and, for three hosts, 6%. No formation energy was checked against a measurement. In r²SCAN+rVV10, and mostly in Mo and W dichalcogenides, a cell about twice as large moved formation energies and levels by 0.02 eV on average (under 1% of the mean energy or gap), though a shallow carrier's can move by 0.2. In that functional VASP repeated 49 formation energies to 0.02 eV on average (0.7% of their mean size), and 99 levels to under 0.01 eV (0.3% of the gap). In 59 cases from across this kind, a search with three times the starts found an HSE06 state that was over 0.1 eV lower (4% of a typical gap) at 10 of 195 charges, by up to 0.85 eV, though at none in a Mo or W dichalcogenide.", "definitions": "A defect counts as named while its guests stay near their sites and no other atom leaves its own by most of a bond. Other defects of the same atoms, such as swaps, weren't searched in full. Charge transition levels are thermodynamic, between the lowest shapes and spins found at each charge, and include the weakly screened energy of charging a sheet in vacuum. Of the band gaps, only the screened hybrid's and G₀W₀'s have that energy too, so a level just beyond another method's edge (a negative depth) can be inside a free sheet's gap. The screened hybrid's depths can be a few tenths of an eV too large, as its gap is mostly wider than G₀W₀'s and lacks spin–orbit coupling. A substrate or a dielectric would narrow the gap, and make donors and acceptors shallower. A carrier spreads over the cell if its mean weight on the outer half of the atoms is over 60% of that on all. A charge that is only such a carrier isn't counted, and a method that doesn't hold a charge has no value for its levels. A defect that is positive at mid-gap acts as a donor, and one that is negative as an acceptor, while a neutral one may still be a deep trap. There two charges are given where a level lies within 0.1 eV, and a neutral defect's spread carrier counts as given up. The screening length is 2π times the in-plane polarisability. One-electron levels are Kohn–Sham eigenvalues above that method's valence band, aligned by the far atoms with no charge correction. They're among the ten bands on either side of the last filled one, less those that spread over the cell. Without spin or spin–orbit coupling each holds two electrons. HSE06's solid reservoirs have r²SCAN+rVV10's cells, which are scaled to its own minimum unless they hold layers, chains or molecules. In a limit that is rich in one of the host's elements, the monolayer sets the other's, and no further compound is considered. A method in which the monolayer is unstable against its elements has no such limits. Heights count from the bent sheet, and nearest atoms are in Å from the defect's middle, with z along the normal. Moments are Hirshfeld's. A small v is a vacancy.", "notes": ["The functionals differ over magnetic metals, and HSE06 suits them least, so formation energies from metallic Co are less sure, though the levels don't rest on that. In HSE06, r²SCAN+rVV10 and rev-vdW-DF2 that metal has 2.0, 1.7 and 1.6 μB, and a cohesion of 3.2, 4.9 and 5.2 eV an atom.", "Co_ad(0) is counted, in r²SCAN+rVV10 and the runs that start from it, with a net spin of 1 μB and another shape. There: One Co lies 0.96 Å beyond the sheet's outer plane of atoms, in line with a site of W along the normal, with 3 Se at 2.21 (×2) and 2.26 Å and 1 W at 2.58 Å.", "Co_ad(-1) is counted, in r²SCAN+rVV10 and the runs that start from it, with a net spin of 0 μB and another shape. There: One Co lies 0.89 Å beyond the sheet's outer plane of atoms, in line with a site of W along the normal, with 3 Se at 2.17 Å and 1 W at 2.54 Å.", "At the charge +2, HSE06 didn't hold a further hole at the defect.", "At the charge -2, HSE06 didn't hold a further electron at the defect.", "In the screened hybrid the charge -1 is stable over less than 0.15 eV, which is within the method's error."], "host_values": {"lattice_constants_Å": {"HSE06": [3.287], "r²SCAN+rVV10": [3.299], "rev-vdW-DF2": [3.304]}, "bonds_in_HSE06_Å": {"W–Se": [2.52]}, "band_gap_eV": {"HSE06": 2.08, "screened hybrid": 2.58, "r²SCAN+rVV10": 1.7, "rev-vdW-DF2": 1.6, "r²SCAN+rVV10 with spin–orbit coupling": 1.41, "G₀W₀ from r²SCAN, on HSE06's structure": 2.35}, "valence_band_from_the_vacuum_eV": {"HSE06": -5.47, "screened hybrid": -5.77, "r²SCAN+rVV10": -5.34, "rev-vdW-DF2": -5.31, "r²SCAN+rVV10 with spin–orbit coupling": -5.09}, "static_screening_length_in_r²SCAN+rVV10_Å": 44.1, "formation_energy_eV_per_formula_unit": {"HSE06": -1.94, "r²SCAN+rVV10": -1.62, "rev-vdW-DF2": -1.48}}, "formation_energy_when_neutral_eV": {"caution": "Some of these results are doubtful; see the notes after them.", "from hcp Co": {"HSE06": 2.62, "r²SCAN+rVV10": 3.18, "rev-vdW-DF2": 3.09}, "notes_on_the_results": {"caution": ["At the charge 0, r²SCAN+rVV10 has another shape or spin than HSE06, and rev-vdW-DF2 starts from that."]}}, "energy_released_as_the_free_neutral_atom_joins_the_sheet_eV": {"HSE06": 0.62, "r²SCAN+rVV10": 1.72, "rev-vdW-DF2": 2.08}, "charge_with_the_Fermi_level_at_mid_gap": {"HSE06": "+1", "screened hybrid": "+1", "r²SCAN+rVV10": "0", "rev-vdW-DF2": "0"}, "charges_stable_within_the_gap": {"HSE06": [1, 0], "screened hybrid": [1, 0, -1]}, "charge_transition_levels": [{"transition": "(+1/0)", "caution": "Some of these results are doubtful; see the notes after them.", "from_the_vacuum_eV": {"HSE06": -4.26, "screened hybrid": -4.37, "r²SCAN+rVV10": -4.6, "rev-vdW-DF2": -5.11, "r²SCAN+rVV10 with spin–orbit coupling": -4.59}, "above_the_valence_band_eV": {"HSE06": 1.22, "screened hybrid": 1.39, "r²SCAN+rVV10": 0.75, "rev-vdW-DF2": 0.2, "r²SCAN+rVV10 with spin–orbit coupling": 0.5}, "below_the_conduction_band_eV": {"HSE06": 0.86, "screened hybrid": 1.18, "r²SCAN+rVV10": 0.95, "rev-vdW-DF2": 1.4, "r²SCAN+rVV10 with spin–orbit coupling": 0.91}, "notes_on_the_results": {"caution": ["At the charge 0, r²SCAN+rVV10 has another shape or spin than HSE06, and rev-vdW-DF2 starts from that."]}}, {"transition": "(0/-1)", "caution": "Some of these results are doubtful; see the notes after them.", "from_the_vacuum_eV": {"HSE06": -3.09, "screened hybrid": -3.2, "r²SCAN+rVV10": -3.68, "rev-vdW-DF2": -4.1, "r²SCAN+rVV10 with spin–orbit coupling": -3.67}, "above_the_valence_band_eV": {"HSE06": 2.39, "screened hybrid": 2.57, "r²SCAN+rVV10": 1.67, "rev-vdW-DF2": 1.22, "r²SCAN+rVV10 with spin–orbit coupling": 1.42}, "below_the_conduction_band_eV": {"HSE06": -0.31, "screened hybrid": 0.01, "r²SCAN+rVV10": 0.04, "rev-vdW-DF2": 0.38, "r²SCAN+rVV10 with spin–orbit coupling": 0.0}, "notes_on_the_results": {"caution": ["At the charge 0, r²SCAN+rVV10 has another shape or spin than HSE06, and rev-vdW-DF2 starts from that. At the charge -1, r²SCAN+rVV10 has another shape or spin than HSE06, and rev-vdW-DF2 starts from that. At the charge -1 the carrier is lower when spread over the cell in HSE06, where a higher state that holds it is counted."]}}], "agreement_of_the_methods": "HSE06, r²SCAN+rVV10 and rev-vdW-DF2 agree on the sign of the formation energy from the elements, and span 0.56 eV, or 18% of the largest. HSE06, screened hybrid, r²SCAN+rVV10 and rev-vdW-DF2 disagree on its charge at mid-gap. From the vacuum, the 4 functionals' (+1/0) levels span 0.85 eV, or 41% of HSE06's gap. From the vacuum, the 4 functionals' (0/-1) levels span 1.01 eV, or 49% of HSE06's gap.", "states": [{"charge": 1, "method": "HSE06", "net_spin_μB": 2, "structure": "One Co lies 1.31 Å beyond the sheet's outer plane of atoms, in line with a site of W along the normal, with 3 Se at 2.38 Å and 1 W at 2.93 Å.", "largest_moments_μB": ["Co 1.90", "W 0.07"], "Bader_charges_e": ["Co +0.59"], "one_electron_levels_in_the_gap_eV": {"HSE06": ["1.72: up, empty, 37% on W, 34% on Co, 29% on Se", "1.92: down, empty, 45% on W, 31% on Se, 24% on Co"], "r²SCAN+rVV10 with spin–orbit coupling": ["1.02 (×2): empty", "1.12: empty", "1.30: empty"]}, "charge_correction_eV": 0.83, "nearest_atoms": ["Co 0.00 0.00 3.02", "Se 1.73 -1.00 1.72", "Se 0.00 1.99 1.72", "Se -1.73 -1.00 1.72", "W 0.00 0.00 0.09"]}, {"charge": 0, "method": "HSE06", "net_spin_μB": 3, "structure": "One Co lies 1.52 Å beyond the sheet's outer plane of atoms, in line with a site of W along the normal, with 3 Se at 2.45 Å and 1 W at 3.16 Å.", "largest_moments_μB": ["Co 2.33", "W 0.21"], "Bader_charges_e": ["Co +0.32"], "one_electron_levels_in_the_gap_eV": {"HSE06": ["1.46: up, filled, 37% on Co, 35% on W, 28% on Se", "0.02: down, filled, 57% on Co, 24% on W, 19% on Se"], "r²SCAN+rVV10 with spin–orbit coupling": ["0.31: filled", "0.59: filled", "1.25: empty"]}, "nearest_atoms": ["Co 0.00 0.00 3.21", "Se 1.68 -0.97 1.71", "Se 0.00 1.95 1.71", "Se -1.69 -0.97 1.72", "W 0.00 0.00 0.05"], "next_states_found": [{"higher_by_eV": {"HSE06": 0.14}, "net_spin_μB": 3, "structure": "One Co lies 1.82 Å beyond the sheet's outer plane of atoms, in a hollow, with 3 Se at 2.60 Å."}, {"higher_by_eV": {"HSE06": 0.16}, "net_spin_μB": 1, "structure": "One Co lies 1.18 Å beyond the sheet's outer plane of atoms, in line with a site of W along the normal, with 3 Se at 2.30 and 2.34 (×2) Å and 1 W at 2.79 Å. Its moments are opposed (a broken-symmetry state), so this isn't a true gap between multiplets."}]}, {"charge": -1, "method": "HSE06", "net_spin_μB": 2, "structure": "One Co lies 1.39 Å beyond the sheet's outer plane of atoms, in line with a site of W along the normal, with 3 Se at 2.37 and 2.40 (×2) Å and 1 W at 3.01 Å.", "largest_moments_μB": ["Co 2.25", "W -0.26"], "Bader_charges_e": ["Co +0.27"], "one_electron_levels_in_the_gap_eV": {"HSE06": ["0.15: up, filled, 68% on W, 29% on Se", "1.65: up, filled, 36% on Co, 34% on W, 30% on Se", "0.18: down, filled, 43% on Co, 34% on W, 23% on Se", "1.60: down, filled, 60% on W, 35% on Se, 5% on Co"], "r²SCAN+rVV10 with spin–orbit coupling": ["0.24 (×2): filled", "0.29 (×2): filled", "0.41 (×2): filled", "0.66 (×4): filled"]}, "charge_correction_eV": 0.77, "nearest_atoms": ["Co 0.00 0.00 3.09", "Se 1.75 -1.01 1.85", "Se -0.04 1.96 1.72", "Se -1.72 -0.94 1.71", "W 0.13 -0.07 0.09"], "next_states_found": [{"higher_by_eV": {"HSE06": 0.31}, "net_spin_μB": 0, "structure": "One Co lies 0.89 Å beyond the sheet's outer plane of atoms, in line with a site of W along the normal, with 3 Se at 2.16 Å and 1 W at 2.53 Å."}]}], "lowest_neutral_shapes_of_the_search": [{"method": "r²SCAN+rVV10, roughly, in the small cell", "above_the_lowest_eV": 0.0, "net_spin_μB": 1, "structure": "One Co lies 0.96 Å beyond the sheet's outer plane of atoms, in line with a site of W along the normal, with 3 Se at 2.21 (×2) and 2.26 Å and 1 W at 2.59 Å."}, {"method": "r²SCAN+rVV10, roughly, in the small cell", "above_the_lowest_eV": 0.18, "net_spin_μB": 3, "structure": "One Co lies 1.29 Å beyond the sheet's outer plane of atoms, in line with a site of W along the normal, with 3 Se at 2.35 Å and 1 W at 2.91 Å."}, {"method": "r²SCAN+rVV10, roughly, in the small cell", "above_the_lowest_eV": 0.52, "net_spin_μB": 3, "structure": "One Co lies 1.71 Å beyond the sheet's outer plane of atoms, in a hollow, with 3 Se at 2.53 Å."}], "run_times": ["r²SCAN+rVV10 single point in our DFT code (48 atoms): 18 s on 4 vCPUs (AMD EPYC).", "r²SCAN+rVV10 rough relaxations of the search, up to eight in turn, in our DFT code, 19 runs (49 atoms): 192 to 6,239 s each on 4 vCPUs (AMD EPYC, Intel Xeon).", "relaxations with a learned potential, and not DFT (49 atoms): 11 s on one shared H100.", "relaxations with the learned potential PET-MAD, and not DFT (49 atoms): 143 s on 16 vCPUs (AMD EPYC).", "r²SCAN+rVV10 single point in our DFT code, 5 runs (108 to 109 atoms): 47 to 227 s each on 16 vCPUs (AMD EPYC, Intel Xeon).", "r²SCAN+rVV10 relaxation in our DFT code, 12 runs (109 atoms): 130 to 1,185 s each on 16 vCPUs (AMD EPYC, Intel Xeon).", "HSE06 single point in our DFT code (108 atoms): 14 s on one H200.", "HSE06 relaxation in our DFT code, 13 runs (109 atoms): 13 to 43 s each on one H200.", "HSE06 relaxation in our DFT code (109 atoms): 2,939 s on 16 vCPUs (Intel Xeon).", "HSE06 search for a lower electronic state in our DFT code, 3 runs (109 atoms): 59 to 68 s each on one H200.", "r²SCAN+rVV10 search for a lower electronic state in our DFT code, 3 runs (109 atoms): 590 to 1,200 s each on 16 vCPUs (AMD EPYC, Intel Xeon).", "screened hybrid single point in our DFT code (108 atoms): 36 s on one H200.", "screened hybrid single point with a search for a lower electronic state in our DFT code, 3 runs (109 atoms): 162 to 183 s each on one H200.", "rev-vdW-DF2 single point in our DFT code (108 atoms): 27 s on 16 vCPUs (AMD EPYC).", "rev-vdW-DF2 relaxation with a search for a lower electronic state in our DFT code, 3 runs (109 atoms): 82 to 435 s each on 16 vCPUs (AMD EPYC, Intel Xeon).", "r²SCAN+rVV10 spin–orbit single point in our DFT code (108 atoms): 15 s on one H200.", "r²SCAN+rVV10 spin–orbit single point with a search for a lower electronic state in our DFT code, 3 runs (109 atoms): 25 to 112 s each on one H200."]}